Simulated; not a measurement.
{"material": "amorphous SiO₂/largely crystalline HfO₂ with an oxide layer of 75% Ba and 25% Mg", "family": "dipole layers between amorphous silica and largely crystalline hafnia", "design": {"dopant": "Ba", "codopant": "Mg", "share": 25}, "added_cations_1e14_per_cm2": {"Ba": 5.44, "Mg": 1.81}, "method": "Learned potentials made this structure. NEP89 quenched the two films, and PET-MAD relaxed them, and then, with every mass set to 25 u, melted the middle of the stack at 5000 K, held it at 3200 K for 4.5 ps, cooled it to 1400 K in 9 ps and then to 100 K, and relaxed it. r²SCAN at 500 eV (PAW, Γ point, dipole correction) then relaxed it for up to 12 steps, towards 0.12 eV/Å. Atoms tagged 0 stayed where the potentials put them, and those tagged 2 moved as one body. The undoped stacks' and crystalline oxides' values were calculated beforehand in the DFT code, with the same PAW files. A threshold shift is the vacuum step of a blank, which is the same stack with a layer of HfO₂, less this stack's.", "check_against_measurements": "This method missed its check: for six elements, differences between mean shifts were 0.32 V off, where 0.25 was allowed and predicting no change gives 0.44. That supports a large change's direction, and not its size. The other quantities are unchecked. No measured shift was compared for Ba.", "limits": "There is no silicon channel, gate metal or fixed charge, and the layer was put at the interface by hand. The potentials have no explicit long-range electrostatics. PET-MAD's energies favour large dipoles more than r²SCAN's do, so it probably exaggerates differences between layers. The slab's free faces can set its gap. The melt's height is fixed by an assumed volume for each oxide, which the added thickness mostly repeats.", "note": "This is one small glass. Its step scatters from glass to glass by 0.6 to 1.2 V, depending on the layer, so only the mean of many is a prediction. A state's shares are as the DFT code divides it among the atoms, and another division would give other shares.", "zero_of_the_shifts": "The blank only adds HfO₂ to HfO₂, which should shift nothing, yet its vacuum step lies 0.26 ± 0.05 V from that of the stack with no layer, for an unknown cause. So the zero of these shifts is unsure by about that much, and those from the blank were mostly more negative than the measured ones.", "threshold_shift_of_all_cells_V": {"mean": -1.314, "standard_error": 0.082, "cells": 126, "mean_from_the_stack_with_no_layer": -1.048}, "r2SCAN": {"vacuum_step_hafnia_less_silica_eV": -1.082, "slab_gap_eV": 3.532, "highest_filled_state_shares": {"O": 0.88, "Si": 0.0, "Hf": 0.0, "Ba": 0.11, "Mg": 0.0}, "lowest_empty_state_shares": {"O": 0.56, "Si": 0.03, "Hf": 0.21, "Ba": 0.18, "Mg": 0.02}, "threshold_shift_V": 0.334, "largest_force_left_eV_per_angstrom": 0.292, "dopants": {"Ba": {"effective_coordination_number": 5.04, "oxygen_bond_angstrom": 2.678, "share_of_its_oxygens_on_Si": 0.31, "share_of_its_oxygens_on_Hf": 0.73}, "Mg": {"effective_coordination_number": 3.41, "oxygen_bond_angstrom": 1.917, "share_of_its_oxygens_on_Si": 0.57, "share_of_its_oxygens_on_Hf": 0.43}}, "Si_O_Si_bridges": 43, "oxygens_on_one_Si": 10, "O_O_bonds": 0}, "structure_from_the_learned_potentials": {"cell_angstrom": [10.5, 10.5, 29.0], "elements": "O Si Si O Si Si O O O O O O O O Si Si O Si O O Si O Si O O O O O O O O O Si Si Si Si O Si O O O O O O O O O Si Si Si O O Si O Si Si Si O O Si O Si O O O O O O O O Si O O O O Hf O Hf Hf O O Hf O O Hf O O O O O O O O O Hf O O O O Hf Hf O Hf Hf Hf O O Hf O Hf O O Hf Hf Hf O Hf O Hf Hf O Hf O O O O O O O O O O O O Hf O O Hf O O Hf Hf O O Ba Ba Ba Ba O O O Mg Mg O O O Ba O Ba O", "tags": "0011110101001001111010101000011110000011100111111000010001011110000010012121122121112112222211121212122112222122222112121111111221211112222112121111111111111111", "positions_angstrom": [[3.792, 8.636, 7.546], [7.759, 6.128, 5.813], [9.684, 1.157, 9.321], [6.679, 7.458, 11.426], [10.389, 8.796, 8.761], [1.336, 10.229, 10.802], [2.529, 9.743, 5.617], [4.319, 5.229, 9.775], [0.84, 8.974, 7.42], [9.636, 7.361, 8.886], [9.82, 1.981, 7.949], [0.315, 0.647, 5.929], [0.864, 8.852, 10.064], [5.934, 2.507, 5.523], [5.158, 8.145, 8.287], [6.028, 3.686, 12.5], [8.921, 0.916, 16.42], [3.165, 1.17, 9.004], [7.434, 3.755, 11.686], [5.305, 6.587, 7.905], [9.763, 9.506, 12.863], [7.894, 6.068, 7.424], [4.15, 5.54, 11.342], [7.062, 10.428, 5.477], [6.545, 3.187, 9.318], [6.581, 5.103, 5.365], [7.075, 1.338, 7.675], [5.059, 8.904, 5.24], [7.426, 7.683, 5.404], [5.024, 8.521, 9.815], [5.305, 9.441, 12.275], [6.316, 0.721, 10.173], [7.881, 3.516, 10.144], [0.003, 4.905, 5.952], [1.467, 10.311, 6.702], [2.9, 5.617, 5.746], [6.392, 8.9, 7.545], [5.436, 4.038, 5.83], [2.898, 4.544, 11.706], [3.914, 7.109, 11.673], [8.8, 2.183, 10.205], [0.161, 3.307, 5.799], [8.515, 2.015, 5.626], [5.407, 5.208, 12.331], [0.844, 9.908, 12.377], [0.498, 1.014, 10.268], [2.96, 2.589, 9.819], [8.309, 10.234, 15.502], [6.105, 1.632, 8.925], [7.073, 1.446, 6.056], [10.377, 5.223, 7.551], [4.625, 1.343, 8.254], [3.629, 8.592, 5.91], [8.718, 4.86, 9.633], [6.535, 8.962, 5.906], [9.963, 1.967, 6.329], [4.356, 5.309, 8.17], [2.479, 1.994, 12.431], [9.2, 5.596, 5.231], [3.233, 2.912, 11.396], [2.853, 0.052, 10.231], [5.19, 8.138, 11.379], [9.357, 10.082, 8.904], [1.372, 5.433, 5.278], [4.016, 4.548, 5.159], [2.956, 5.472, 7.372], [5.168, 4.098, 7.446], [2.117, 0.875, 7.776], [9.58, 9.957, 14.45], [3.246, 7.139, 5.338], [9.157, 5.873, 8.404], [6.124, 3.219, 14.003], [4.318, 7.464, 23.841], [4.185, 9.718, 15.651], [0.821, 10.279, 23.796], [5.909, 10.309, 19.646], [9.514, 6.712, 18.423], [0.82, 3.659, 22.306], [4.321, 8.91, 22.319], [1.354, 0.82, 18.446], [6.072, 5.074, 21.824], [4.192, 7.657, 18.383], [7.871, 4.091, 20.219], [10.025, 9.132, 17.931], [4.32, 3.658, 22.308], [2.631, 9.054, 18.059], [0.819, 3.732, 20.19], [6.072, 10.324, 21.834], [0.819, 5.024, 23.781], [7.818, 10.278, 23.795], [7.822, 5.025, 23.781], [2.57, 5.072, 21.825], [6.463, 1.558, 19.031], [4.32, 6.196, 19.719], [2.427, 10.306, 19.75], [7.818, 2.22, 23.837], [8.654, 5.288, 13.689], [7.818, 7.465, 23.84], [4.842, 7.087, 16.621], [6.069, 6.32, 23.411], [5.859, 8.65, 15.831], [4.318, 2.218, 23.839], [0.82, 8.912, 22.321], [2.557, 4.985, 19.621], [4.717, 2.687, 18.37], [2.571, 2.544, 22.024], [9.57, 7.798, 22.029], [7.82, 8.911, 22.32], [9.569, 10.324, 21.839], [6.145, 5.125, 19.686], [6.069, 7.797, 22.028], [2.569, 10.325, 21.837], [9.569, 6.319, 23.411], [9.568, 1.077, 23.42], [2.57, 6.32, 23.411], [2.439, 6.512, 18.001], [9.724, 4.949, 19.587], [0.82, 2.22, 23.836], [8.159, 8.243, 18.338], [6.069, 1.073, 23.418], [4.25, 9.067, 20.169], [0.848, 7.704, 18.639], [4.027, 0.77, 18.884], [4.434, 3.702, 20.198], [4.236, 2.001, 16.481], [5.968, 4.181, 17.902], [9.467, 3.817, 18.054], [9.569, 2.545, 22.026], [4.324, 10.276, 23.793], [7.736, 9.383, 19.956], [4.321, 5.024, 23.781], [0.902, 6.209, 19.96], [1.593, 0.663, 15.691], [0.999, 8.955, 20.205], [7.714, 6.83, 13.071], [9.571, 5.072, 21.824], [6.068, 2.545, 22.025], [7.818, 3.66, 22.307], [2.57, 7.798, 22.029], [2.979, 3.767, 18.113], [3.115, 0.397, 16.838], [2.57, 1.075, 23.419], [1.337, 4.373, 14.518], [0.82, 7.465, 23.84], [4.663, 0.959, 13.755], [9.229, 1.547, 19.402], [0.626, 5.799, 12.819], [0.489, 2.115, 13.918], [9.444, 7.903, 12.868], [5.875, 9.097, 17.972], [6.852, 10.384, 14.838], [7.003, 10.044, 11.378], [0.191, 0.179, 16.94], [6.946, 6.746, 18.958], [4.862, 2.808, 11.696], [6.538, 7.372, 14.464], [3.383, 4.79, 15.81], [7.947, 8.835, 16.378], [7.921, 4.006, 16.029], [8.746, 10.316, 11.977]]}, "structure_after_r2SCAN": {"cell_angstrom": [10.5, 10.5, 29.0], "elements": "O Si Si O Si Si O O O O O O O O Si Si O Si O O Si O Si O O O O O O O O O Si Si Si Si O Si O O O O O O O O O Si Si Si O O Si O Si Si Si O O Si O Si O O O O O O O O Si O O O O Hf O Hf Hf O O Hf O O Hf O O O O O O O O O Hf O O O O Hf Hf O Hf Hf Hf O O Hf O Hf O O Hf Hf Hf O Hf O Hf Hf O Hf O O O O O O O O O O O O Hf O O Hf O O Hf Hf O O Ba Ba Ba Ba O O O Mg Mg O O O Ba O Ba O", "tags": "0011110101001001111010101000011110000011100111111000010001011110000010012121122121112112222211121212122112222122222112121111111221211112222112121111111111111111", "positions_angstrom": [[3.792, 8.636, 7.546], [7.759, 6.128, 5.813], [9.716, 1.166, 9.338], [6.736, 6.921, 11.146], [10.379, 8.795, 8.744], [1.412, 10.172, 10.736], [2.529, 9.743, 5.617], [4.298, 5.147, 9.766], [0.84, 8.974, 7.42], [9.607, 7.375, 8.859], [9.82, 1.981, 7.949], [0.315, 0.647, 5.929], [0.908, 8.824, 9.982], [5.934, 2.507, 5.523], [5.158, 8.145, 8.287], [6.014, 3.627, 12.502], [9.417, 0.108, 16.459], [3.176, 1.147, 8.997], [7.407, 3.96, 11.666], [5.305, 6.587, 7.905], [9.915, 9.224, 12.624], [7.894, 6.068, 7.424], [4.116, 5.424, 11.34], [7.062, 10.428, 5.477], [6.56, 3.164, 9.35], [6.581, 5.103, 5.365], [7.075, 1.338, 7.675], [5.059, 8.904, 5.24], [7.426, 7.683, 5.404], [5.142, 8.485, 9.828], [5.752, 9.086, 12.238], [6.344, 0.7, 10.183], [7.899, 3.539, 10.147], [0.003, 4.905, 5.952], [1.467, 10.311, 6.702], [2.9, 5.617, 5.746], [6.392, 8.9, 7.545], [5.436, 4.038, 5.83], [2.874, 4.417, 11.712], [3.984, 7.014, 11.632], [8.836, 2.21, 10.239], [0.161, 3.307, 5.799], [8.515, 2.015, 5.626], [5.25, 5.057, 12.447], [0.979, 9.77, 12.275], [0.555, 0.971, 10.235], [2.961, 2.522, 9.866], [8.709, 9.602, 15.426], [6.109, 1.615, 8.934], [7.073, 1.446, 6.056], [10.377, 5.223, 7.551], [4.625, 1.343, 8.254], [3.629, 8.592, 5.91], [8.729, 4.874, 9.636], [6.535, 8.962, 5.906], [9.963, 1.967, 6.329], [4.356, 5.309, 8.17], [2.617, 1.811, 12.493], [9.2, 5.596, 5.231], [3.267, 2.788, 11.448], [2.923, -0.018, 10.17], [5.409, 7.841, 11.307], [9.346, 10.088, 8.915], [1.372, 5.433, 5.278], [4.016, 4.548, 5.159], [2.956, 5.472, 7.372], [5.168, 4.098, 7.446], [2.117, 0.875, 7.776], [9.864, 9.433, 14.258], [3.246, 7.139, 5.338], [9.157, 5.873, 8.404], [6.268, 3.119, 13.968], [4.879, 6.735, 23.588], [4.583, 9.036, 15.294], [1.381, 9.549, 23.543], [6.435, 9.598, 19.385], [9.984, 5.986, 18.278], [1.381, 2.929, 22.053], [4.881, 8.181, 22.066], [1.871, 0.036, 18.209], [6.633, 4.344, 21.572], [4.822, 6.931, 18.144], [8.419, 3.405, 19.95], [10.608, 8.249, 17.533], [4.88, 2.928, 22.056], [3.222, 8.317, 17.802], [1.366, 2.982, 19.924], [6.633, 9.594, 21.582], [1.38, 4.295, 23.528], [8.378, 9.548, 23.543], [8.383, 4.296, 23.528], [3.131, 4.343, 21.572], [6.989, 0.857, 18.818], [4.877, 5.484, 19.51], [2.973, 9.554, 19.5], [8.378, 1.491, 23.584], [9.267, 5.036, 13.55], [8.378, 6.736, 23.587], [5.412, 6.409, 16.318], [6.63, 5.591, 23.158], [6.29, 8.041, 15.499], [4.879, 1.489, 23.586], [1.381, 8.182, 22.069], [3.128, 4.249, 19.365], [5.266, 1.944, 18.104], [3.131, 1.814, 21.771], [10.131, 7.068, 21.777], [8.38, 8.182, 22.067], [10.129, 9.595, 21.587], [6.662, 4.404, 19.438], [6.63, 7.068, 21.775], [3.13, 9.595, 21.584], [10.13, 5.589, 23.158], [10.129, 0.347, 23.167], [3.13, 5.59, 23.158], [3.053, 5.783, 17.772], [10.29, 4.21, 19.338], [1.38, 1.491, 23.583], [8.681, 7.529, 18.064], [6.63, 0.343, 23.165], [4.811, 8.329, 19.917], [1.424, 6.944, 18.383], [4.55, 0.063, 18.662], [5.011, 2.982, 19.939], [4.733, 1.264, 16.241], [6.464, 3.488, 17.654], [9.977, 3.221, 17.709], [10.13, 1.816, 21.773], [4.884, 9.547, 23.54], [8.27, 8.647, 19.668], [4.882, 4.294, 23.529], [1.46, 5.456, 19.691], [2.065, 0.001, 15.478], [1.55, 8.192, 19.936], [8.116, 6.28, 12.593], [10.131, 4.343, 21.571], [6.629, 1.815, 21.772], [8.379, 2.93, 22.054], [3.131, 7.069, 21.776], [3.525, 3.025, 17.876], [3.593, -0.335, 16.593], [3.13, 0.346, 23.166], [1.754, 4.084, 14.696], [1.38, 6.735, 23.587], [5.079, 0.61, 13.623], [9.711, 0.924, 19.059], [1.162, 5.929, 13.405], [0.778, 1.888, 14.2], [9.634, 7.626, 12.382], [6.358, 8.47, 17.674], [7.229, 9.908, 14.886], [7.199, 9.846, 11.077], [0.711, -0.616, 16.713], [7.336, 6.039, 18.497], [4.923, 2.7, 11.681], [7.061, 6.88, 14.06], [4.048, 4.145, 15.613], [8.412, 8.083, 16.103], [8.335, 4.262, 15.976], [8.867, 10.126, 11.864]]}, "run_times": ["melt and quench of 2 cells with the learned potential PET-MAD, 64 runs (160 atoms): 1,938 to 5,224 s each on 4 vCPUs (AMD EPYC, Intel Xeon).", "r²SCAN relaxation, 127 runs (160 atoms): 118 to 1,087 s each on 16 vCPUs (AMD EPYC, Intel Xeon).", "HSE06 single point, 4 runs (160 atoms): 480 to 941 s each on 16 vCPUs (AMD EPYC, Intel Xeon)."]}